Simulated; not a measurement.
{"formula": "PaSn2Br8", "space_group": "C2/m", "property": "relaxed structure and formation energy", "method": {"name": "r²SCAN+rVV10", "program": "dft", "known_error": "On compounds of Pa to Cm in our tests, with or without rVV10, it missed over 50 measured formation enthalpies by 0.07 to 0.08 eV per atom and 147 volumes by 2.2% on average. Its competing phases and elements may have used any of our builds. Put on one zero, their energies agreed within 0.13 meV per atom in nine of ten, but about one magnetic run in fifty ended in another state."}, "notes": ["The values with spin–orbit coupling rest on a further run, with no atom moved and the spins started along c. All the others leave it out. With Pa to Cm we haven't tested the coupling's effect on the formation energy against measurement, and it can differ much between functionals and between programs.", "The hull is built from a list of measured and predicted phases of these elements, in the same method. Most of those were relaxed by a learned potential and then loosely by DFT, which in a few left the potential's cell as it was.", "In our tests the cohesive energies of Th to Cm missed by up to 1 eV per atom.", "A label such as Br1 counts that element's sites, in the structure's order.", "Our list of phases has no other structure of this formula, so none was compared.", "Few compounds of Pa have been made, so a missing competing phase is likelier than usual.", "A partly filled 5f shell has several states in r²SCAN, and a calculation can end in one that is up to 0.1 eV per atom above the lowest, with another gap and another ranking of the magnetic orders.", "The moments on protactinium are the spins alone, without the orbital moment, which opposes the spin and is usually as large or larger. The real moments on protactinium, and their order, may be quite different, or they may vanish.", "Protactinium has no stable isotope, so this crystal is radioactive.", "With spin–orbit coupling a gap in r²SCAN+rVV10 is usually too narrow, so it needn't be nearer the real one than the gap without.", "r²SCAN+rVV10 can choose the wrong magnetic order, or give one to a crystal that really has none."], "caution": "Some of these results are doubtful; see the notes after them.", "structure": {"cell": {"a": 13.406, "b": 7.217, "c": 8.008, "beta": 91.34}, "sites": [["Pa", "2a", 0, 0, 0], ["Sn", "4i", 0.1349, 0, 0.4985], ["Br", "4i", 0.194, 0, 0.8834], ["Br", "4i", 0.3133, 0, 0.384], ["Br", "8j", 0.0571, 0.2584, 0.2479]], "relaxed_in": "r²SCAN+rVV10", "before_relaxation": {"source": "a calculated one from the Alexandria database", "space_group": "C2/m", "cell": {"a": 14.371, "b": 7.585, "c": 8.148, "beta": 91.6}, "sites": [["Pa", "2a", 0, 0, 0], ["Sn", "4i", 0.1332, 0, 0.4869], ["Br", "4i", 0.178, 0, 0.8735], ["Br", "4i", 0.304, 0, 0.3912], ["Br", "8j", 0.0573, 0.2504, 0.2409]]}}, "values": {"formation_energy_eV_per_atom": -1.161, "energy_above_hull_meV_per_atom": 60, "cohesive_energy_eV_per_atom": 3.49, "band_gap_eV": 1.17, "gap_is_direct": false, "least_direct_gap_eV": 1.19, "density_g_per_cm3": 4.75, "volume_Å3_per_atom": 35.21, "magnetic_order": "ferromagnetic", "kind_of_order_is_decided_in_this_method": false, "net_moment_μB_per_formula_unit": 1.0, "formation_energy_with_spin_orbit_eV_per_atom": -1.154, "band_gap_with_spin_orbit_eV": 1.01, "dimensions_of_bonding": 1, "is_polar": false, "nearest_neighbours_Å": {"Sn–Br": 2.58, "Pa–Br": 2.78}, "neighbours": {"Pa": "6 Br (2 at 2.78 and 4 at 2.82 Å) [PaBr₆ octahedron, angles 83 to 97°]", "Sn": "4 Br (1 at 2.58, 2 at 2.91 and 1 at 3.16 Å) [SnBr₄, with angles of 80, 94, 98 and 138°; 4 more Br at 3.79 to 3.80 Å]", "Br1": "1 Pa at 2.78 Å and 1 Sn at 3.16 Å", "Br2": "1 Sn at 2.58 Å", "Br3": "1 Pa at 2.82 Å and 1 Sn at 2.91 Å"}, "shortest_distances_of_other_pairs_Å": {"Sn–Sn": 3.62}, "lowest_mixture_of_other_formulas": [{"formula": "SnBr2", "space_group": "Pnma", "share_of_atoms": 0.545, "formation_energy_eV_per_atom": -0.832, "structure_is_from": "the Materials Project"}, {"formula": "PaBr4", "space_group": "I4_1/a", "share_of_atoms": 0.455, "formation_energy_eV_per_atom": -1.688, "structure_is_by_analogy": true}], "energy_above_that_mixture_meV_per_atom": 60}, "notes_on_the_results": {"notes": ["DFT reaches this structure both by itself and after a learned potential has taken the relaxation's first steps. No distortion of lower symmetry was looked for, except any that an order of spins or orbitals brings, so the crystal may be unstable against one.", "Another state ties with parallel spins, which are shown by convention.", "Through its 6 Br, Pa shares edges with 2 Sn, and corners with 2 Sn. Through its 4 Br, Sn shares an edge with 1 Pa, and a corner with 1 Pa.", "The strongest bonds, judged by their lengths, form chains, and the shortest contact between those is Br–Br at 3.49 Å.", "The formation energy is relative to tetragonal Pa, grey Sn and solid Br₂.", "The PaBr₄ in the mixture lies 4 meV per atom below a measured form, which is in space group I4_1/amd (COD 1527192).", "The magnetic order is undecided, since the lowest states are too close to rank with confidence. The spins lie 7.2 Å or more apart and hardly couple, so they would be paramagnetic at all but the lowest temperatures.", "The band gap is indirect, from the zone-boundary point k = (0.5, 0.5, 0) to the zone-boundary point k = (0, 0, 0.5). Both edges of the gap belong to the majority spin. The least direct gap within one spin lies at the zone-boundary point k = (0, 0, 0.5). r²SCAN puts the filled 5f levels of protactinium too high and the empty ones too low, so the real gap may be much wider than r²SCAN's, as it was by 1.5 to 2 eV in our tests of three dioxides. Here k is in the reciprocal axes of the conventional cell."]}, "run_times": {"relaxation_and_ground_state": ["The learned potential PET-MAD, first guess at the structure, which DFT may not use (11 atoms): 9 s on 4 vCPUs (AMD EPYC).", "r²SCAN+rVV10 single point, 7 runs (11 atoms): from 11 s (18 k-points, light settings) to 27 s (3×3×3 k-mesh, spin-polarised) on 4 vCPUs (Intel Xeon), summing to 2.2 min.", "r²SCAN+rVV10 single point, 5 runs (22 atoms, spin-polarised, light settings): from 5 s (16 k-points) to 12 s (12 k-points) on 16 vCPUs, summing to 35 s.", "r²SCAN+rVV10 relaxation, 6 runs (spin-polarised): from 8 s (11 atoms, 18 k-points, 7 steps) to 20 s (22 atoms, 72 k-points, 2 steps) on 16 vCPUs, summing to 71 s.", "r²SCAN+rVV10 single point with band energies, 3 runs (11 atoms, spin-polarised): from 18 s (18 k-points, bands at 16 k-points) to 35 s (144 k-points, bands at 66 k-points) on 16 vCPUs (Intel Xeon), summing to 83 s.", "r²SCAN+rVV10+SOC single point with band energies, 2 runs (11 atoms, 18 k-points): 31 s (with a search for the band edges over many further k-points) and 46 s (bands at 16 k-points) on 16 vCPUs (Intel Xeon).", "Together these used 80 vCPU-minutes."]}}